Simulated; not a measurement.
{"formula": "InSe", "space_group": "C2/m", "property": "band gap under pressure", "method": {"name": "r²SCAN+rVV10, from cells of slightly less and more volume with the shape and atoms relaxed, at 0 K", "program": "dft", "known_error": "In our tests of r²SCAN on nine mostly stiff crystals without moments, the gap's dE/d ln V was on average 1.0 eV from the measured one and its dE/dP 7 meV per GPa, though a soft crystal's error per GPa can be many times that."}, "notes": ["Its molecules, chains or layers are only weakly bound to one another, so the modulus, and any slope per GPa, is rough.", "The remaining notes are on the crystal's structure and ground state.", "A crystal with this formula and space group has been made, but this one began from another, predicted structure, and needn't have the same arrangement of atoms.", "The gap in r²SCAN+rVV10 is typically 20 to 30% too narrow, by our tests."], "caution": "Some of these results are doubtful; see the notes after them.", "values": {"gap_slope_with_pressure_meV_per_GPa": 24.6, "gap_slope_with_log_volume_eV": -0.54, "least_direct_gap_slope_with_log_volume_eV": 0.3, "hydrostatic_bulk_modulus_GPa": 21.8}, "measured": ["Measured: bulk modulus 44 GPa (equation-of-state fit)."], "structure": {"cell": {"a": 11.366, "b": 4.035, "c": 6.113, "beta": 121.91}, "sites": [["In", "4i", 0.1393, 0, 0.0792], ["Se", "4i", 0.1883, 0, 0.6856]], "relaxed_in": "r²SCAN+rVV10", "starting_structure": "a calculated one from the Alexandria database"}, "ground_state": {"method": "r²SCAN+rVV10", "program": "dft", "energy_above_hull_meV_per_atom": 36, "band_gap_eV": 1.53, "magnetic_order": "none"}, "notes_on_the_results": {"notes": ["With 2% less and more volume (steps of 0.02 in ln V), and the shape and atoms relaxed, the pressure changes by +0.46 and −0.41 GPa, which is a bulk modulus of 21.8 GPa. Each 1% of volume changes a by 0.08%, b by 0.25% and c by 0.60%, and the angles too.", "The r²SCAN+rVV10 gap changes by +8 meV when squeezed and by −13 meV when stretched, so dE/d ln V is −0.54 eV and dE/dP is 24.6 meV per GPa. The two sides differ, so that slope is rough.", "The least direct gap changes by −8 meV when squeezed and by +4 meV when stretched, so its dE/d ln V is 0.30 eV and its dE/dP is −13.9 meV per GPa. The two sides differ, so that slope is rough.", "A slope of under 1 eV in the volume is within the method's error, so even its sign is unsure.", "The remaining notes are on the crystal's structure and ground state.", "The crystal lies 36 meV per atom above another structure of this formula, one from the Materials Project in space group R3m."]}, "run_times": {"this_property": ["r²SCAN+rVV10 relaxation in a fixed cell, 9 runs (4 atoms, 320 k-points): from 6 s (1 step) to 11 s (5 steps) on 16 vCPUs (AMD EPYC), summing to 74 s.", "r²SCAN+rVV10 single point with band energies, 3 runs (4 atoms): from 7 s (72 k-points, bands at 82 k-points) to 8 s (80 k-points, bands at 82 k-points) on 4 vCPUs (AMD EPYC), summing to 23 s.", "Together these used 21 vCPU-minutes."]}}